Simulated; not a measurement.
{"material": "amorphous Ge₃₉As₃₁Te₃₀", "family": "selector and phase-change alloys", "design": {"base": "Te", "second": "Ge", "second_percent": 39, "third": "As", "third_percent": 31, "fourth": null, "fourth_percent": 0}, "nominal_atomic_percent": {"As": 31.0, "Ge": 39.0, "Te": 30.0}, "method": "One cell of this glass, which learned potentials quenched from the melt and DFT then relaxed. One cell's values scatter about the glass's. The melts were cooled under a load, which was chosen to bring six trial glasses near their measured densities. So fast a quench leaves more disorder than a real glass has, and the composition may really crystallise or unmix. The cells were relaxed in r²SCAN+rVV10 at one k-point, without spin, first by VASP and then more tightly by our DFT code, which moved this cell's atoms by up to 0.22 Å. The density, the neighbours, the spectrum and HSE06's levels are our DFT code's, of the cells as it left them. The moduli, the formation energy and any dielectric constant are VASP's, of the cells as VASP had left them. A cell counts as relaxed if no force is over 0.15 eV/Å. A learned potential proposes how the ions follow a strain or a field, and directions in which it slides are pinned. That can leave one cell's modulus a fifth too high. The moduli are Voigt's averages, an upper bound. Neighbours are counted within 0.4 Å of the sum of their covalent radii but not across four-membered rings, and their means are over the atoms. The mean bond length averages each kind of bond's median. The formation energy is from the elements' crystals and molecules, whose runs had their own cutoff and k-meshes, with no correction. The electrons' responses are plain r²SCAN's. The spectrum is our DFT code's, of independent electrons on a 2×2×2 mesh, with the empty bands raised by HSE06's shift. Tauc's line is fitted where α is 100,000 to 400,000 per cm. The index is at 1550 nm, from that spectrum alone. The index leaves out the defects' absorption, below the Tauc gap or under 0.25 eV in r²SCAN. A nearly gapless cell's index can be a fifth from the others'. In plain r²SCAN this cell's gap is 0.48 eV at Γ, but 0.28 eV on the spectrum's mesh, so a gap at Γ overstates its band gap.", "check_against_measurements": {"summary": "Against measurements on chalcogenide films and glasses, this method's mean error, and its root-mean-square error in a change, were: density 3% low and 4% (32 cases, and 1 with no value); Young's modulus 14% low and 20% (32 cases); index 7% high and 11% (18 cases); dielectric constant κ 4% high and 24% (8 cases, and 2 with no value); Tauc gap 22% low and 29% (27 cases). Over amorphous materials of all sorts, they were 1% high and 2% for 50 bond lengths, and 1% high and 13% for 53 coordination numbers. Between like materials the Tauc gap did no better than predicting no change. There were too few cases to judge dielectric constant κ. No formation energy or thermal conductivity was compared. The check didn't have our DFT code's relaxation, spectra and levels, so the errors with those are untested.", "properties": {"density": {"bar": "met", "least_change_taken_as_resolved": "10%"}, "Young's modulus": {"bar": "missed, with an error in a change of 20%, against a bar of 13% and 44% for predicting no change", "least_change_taken_as_resolved": "22%"}, "refractive index": {"bar": "missed, with an error in a change of 11%, against a bar of 3.5% and 22% for predicting no change", "least_change_taken_as_resolved": "13%"}, "mean bond length": {"bar": "missed, with an error in a change of 2.7% among films, against a bar of 2% and 22% for predicting no change", "least_change_taken_as_resolved": "4%"}, "mean coordination number": {"bar": "missed, with an error in a change of 13% (15% among films), against a bar of 10% and 69% for predicting no change", "least_change_taken_as_resolved": "17%"}}, "failed": {"Tauc gap, between like materials": "an error in a change of 29%, against a bar of 9% and 24% for predicting no change"}}, "atoms_in_the_cell": {"As": 30, "Ge": 38, "Te": 29}, "density_g_per_cm3": 5.205, "youngs_modulus_gpa": null, "mean_coordination": 3.155, "mean_bond_length_angstrom": 2.558, "formation_energy_ev_per_atom": 0.083, "refractive_index": 4.551, "tauc_gap_ev": 0.466, "bulk_modulus_gpa": null, "shear_modulus_gpa": null, "hse06_gap_between_levels_at_gamma_ev": 0.673, "failures": ["It gave no response to a field. As VASP had left it, its Born charges missed their sum rule by over 0.1 e an atom, as a stalled run's can, and it is left out."], "structure_from_the_learned_potential": {"cubic_cell_side_angstrom": 14.085, "positions_angstrom": {"As": [[3.57, 11.779, 0.613], [10.332, 0.299, 1.832], [11.743, 14.07, 10.964], [9.984, 12.381, 0.409], [12.237, 1.014, 0.443], [0.848, 1.793, 5.18], [3.428, 4.136, 6.651], [11.582, 11.139, 5.855], [13.848, 13.869, 1.914], [9.384, 10.61, 6.981], [9.758, 7.894, 13.599], [8.832, 0.3, 5.288], [4.75, 12.535, 4.069], [11.602, 1.874, 7.68], [12.097, 6.662, 2.566], [11.642, 9.408, 13.42], [7.908, 3.218, 8.387], [3.999, 10.215, 10.888], [1.439, 5.298, 3.142], [10.842, 2.258, 11.465], [12.399, 1.663, 4.326], [7.873, 6.543, 2.565], [4.266, 3.313, 1.321], [3.836, 5.406, 2.596], [12.443, 11.948, 8.034], [2.927, 1.533, 2.48], [11.988, 13.479, 3.508], [8.587, 1.508, 12.142], [5.841, 9.249, 12.258], [5.327, 7.351, 5.506]], "Ge": [[10.919, 13.779, 8.662], [2.441, 10.607, 12.81], [11.218, 10.087, 11.098], [0.336, 13.221, 7.44], [10.286, 2.379, 5.577], [7.93, 8.331, 10.663], [12.72, 2.716, 2.127], [5.109, 0.79, 13.266], [10.044, 5.586, 10.387], [1.072, 3.167, 1.985], [13.378, 11.278, 10.481], [13.522, 7.995, 12.645], [14.074, 1.546, 7.474], [1.282, 4.23, 5.345], [5.863, 11.221, 13.858], [8.338, 10.143, 4.791], [9.723, 13.397, 12.241], [6.89, 11.485, 3.285], [4.865, 5.066, 4.809], [7.055, 1.596, 6.538], [9.045, 4.826, 3.943], [10.258, 3.288, 9.278], [11.901, 6.881, 5.042], [9.943, 7.689, 1.965], [2.835, 6.426, 12.252], [3.749, 10.66, 2.833], [10.637, 5.725, 12.791], [7.239, 1.535, 10.057], [3.441, 1.021, 8.897], [2.149, 10.277, 6.302], [8.938, 13.052, 7.339], [11.012, 4.473, 2.332], [7.557, 7.775, 4.671], [0.308, 11.868, 12.767], [7.593, 12.455, 1.095], [2.799, 8.117, 10.373], [5.55, 6.728, 7.956], [2.988, 0.221, 0.328]], "Te": [[6.528, 9.142, 8.563], [3.658, 1.529, 6.108], [6.584, 13.473, 8.502], [1.72, 8.257, 13.969], [6.767, 0.841, 1.213], [13.807, 11.39, 1.205], [9.488, 6.344, 6.118], [7.508, 5.609, 10.768], [9.403, 4.072, 0.3], [13.224, 5.44, 13.037], [1.298, 2.701, 9.31], [5.887, 9.259, 2.208], [5.136, 2.605, 11.386], [0.173, 8.641, 10.142], [5.185, 6.994, 13.363], [2.189, 12.636, 9.085], [10.592, 8.027, 9.451], [6.868, 3.348, 4.272], [10.305, 10.057, 3.041], [2.203, 3.768, 13.767], [1.003, 12.501, 5.082], [1.112, 0.272, 12.625], [2.895, 7.391, 7.913], [12.951, 8.92, 6.266], [1.981, 9.118, 3.827], [8.893, 11.292, 10.907], [4.802, 11.102, 6.229], [13.234, 5.185, 6.577], [5.6, 12.854, 11.773]]}}, "structure_relaxed_by_dft": {"cubic_cell_side_angstrom": 14.058, "positions_angstrom": {"As": [[3.511, 11.831, 0.651], [10.285, 0.327, 1.875], [11.728, 14.045, 10.974], [9.883, 12.392, 0.466], [12.219, 0.889, 0.429], [0.53, 1.761, 5.004], [3.413, 4.046, 6.422], [11.502, 11.074, 5.859], [13.837, 13.835, 1.999], [9.309, 10.596, 6.999], [9.681, 8.128, 13.712], [8.71, 0.205, 5.163], [4.631, 12.443, 4.247], [11.494, 1.636, 7.564], [12.042, 6.599, 2.618], [11.65, 9.519, 13.391], [8.036, 3.301, 8.402], [3.833, 10.287, 10.93], [1.355, 5.344, 3.055], [10.862, 2.282, 11.354], [12.266, 1.793, 4.196], [7.845, 6.628, 2.662], [4.114, 3.449, 1.128], [3.731, 5.527, 2.469], [12.501, 11.78, 8.045], [2.915, 1.656, 2.41], [11.94, 13.503, 3.556], [8.617, 1.574, 12.099], [5.839, 9.495, 12.122], [5.344, 7.231, 5.586]], "Ge": [[10.92, 13.573, 8.665], [2.343, 10.645, 12.868], [11.243, 10.162, 11.039], [0.405, 13.102, 7.368], [10.128, 2.306, 5.583], [8.021, 8.023, 10.692], [12.626, 2.763, 1.947], [5.082, 0.904, 13.211], [10.612, 5.661, 10.382], [1.003, 3.203, 1.91], [13.51, 11.144, 10.417], [13.525, 8.008, 12.756], [13.944, 1.447, 7.349], [1.223, 4.149, 5.212], [5.779, 11.32, 13.843], [8.244, 10.137, 4.844], [9.69, 13.424, 12.252], [6.829, 11.554, 3.366], [4.846, 5.04, 4.631], [6.981, 1.595, 6.492], [8.982, 4.821, 3.932], [10.469, 3.297, 9.078], [11.881, 6.758, 5.102], [9.932, 7.757, 2.052], [3.041, 6.408, 12.273], [3.736, 10.599, 2.866], [10.511, 5.97, 12.869], [7.223, 1.635, 10.044], [3.487, 1.182, 8.79], [2.16, 10.093, 6.324], [8.915, 13.024, 7.264], [10.869, 4.461, 2.269], [7.582, 7.717, 4.838], [0.121, 11.762, 12.902], [7.487, 12.518, 1.14], [2.801, 8.076, 10.408], [5.544, 6.408, 7.987], [2.968, 0.263, 0.279]], "Te": [[6.474, 8.813, 8.72], [3.959, 1.478, 5.998], [6.586, 13.494, 8.431], [1.806, 8.228, 13.994], [6.623, 0.929, 1.284], [13.881, 11.312, 1.472], [9.473, 6.173, 6.227], [7.957, 5.237, 10.601], [9.183, 4.269, 0.278], [13.065, 5.538, 13.379], [1.253, 2.78, 9.031], [5.929, 9.304, 2.185], [5.166, 2.805, 11.457], [0.133, 8.397, 10.186], [5.425, 7.128, 13.143], [2.418, 12.758, 8.916], [10.501, 8.208, 9.389], [6.847, 3.306, 4.088], [10.219, 10.117, 3.083], [1.981, 3.69, 13.612], [1.013, 12.286, 5.003], [1.033, 0.168, 12.611], [2.908, 7.23, 7.968], [12.863, 8.85, 6.262], [2.111, 8.876, 3.863], [8.86, 11.295, 10.99], [4.897, 10.801, 6.227], [13.417, 5.291, 6.685], [5.688, 12.968, 11.748]]}}, "structure_as_vasp_had_left_it": {"cubic_cell_side_angstrom": 14.077, "positions_angstrom": {"As": [[3.516, 11.844, 0.662], [10.322, 0.324, 1.878], [11.759, 13.994, 11.014], [9.922, 12.385, 0.491], [12.265, 0.874, 0.435], [0.54, 1.78, 5.022], [3.397, 4.075, 6.465], [11.513, 11.102, 5.841], [13.879, 13.854, 2.026], [9.332, 10.602, 7.001], [9.712, 8.104, 13.67], [8.781, 0.194, 5.186], [4.64, 12.475, 4.25], [11.509, 1.66, 7.602], [12.053, 6.599, 2.57], [11.671, 9.516, 13.385], [8.103, 3.252, 8.427], [3.841, 10.328, 10.946], [1.372, 5.364, 3.06], [10.914, 2.214, 11.46], [12.296, 1.825, 4.204], [7.827, 6.652, 2.619], [4.156, 3.416, 1.194], [3.757, 5.521, 2.492], [12.528, 11.795, 8.029], [2.902, 1.64, 2.465], [11.975, 13.54, 3.582], [8.643, 1.528, 12.163], [5.825, 9.481, 12.152], [5.354, 7.251, 5.573]], "Ge": [[10.948, 13.585, 8.686], [2.347, 10.667, 12.889], [11.246, 10.171, 11.038], [0.41, 13.132, 7.36], [10.144, 2.324, 5.614], [8.006, 8.143, 10.697], [12.662, 2.763, 1.942], [5.106, 0.901, 13.258], [10.411, 5.671, 10.346], [1.021, 3.219, 1.918], [13.496, 11.22, 10.439], [13.548, 8.025, 12.725], [13.967, 1.465, 7.371], [1.224, 4.174, 5.227], [5.791, 11.32, 13.875], [8.264, 10.141, 4.839], [9.712, 13.397, 12.29], [6.838, 11.563, 3.373], [4.853, 5.037, 4.667], [7.065, 1.58, 6.533], [8.967, 4.829, 3.847], [10.492, 3.237, 9.209], [11.907, 6.772, 5.062], [9.936, 7.752, 2.009], [2.972, 6.429, 12.246], [3.729, 10.626, 2.881], [10.56, 5.952, 12.815], [7.265, 1.62, 10.09], [3.454, 1.2, 8.868], [2.174, 10.117, 6.345], [8.933, 13.036, 7.3], [10.887, 4.456, 2.219], [7.595, 7.718, 4.82], [0.13, 11.794, 12.916], [7.516, 12.517, 1.148], [2.802, 8.127, 10.395], [5.556, 6.45, 7.987], [2.981, 0.268, 0.312]], "Te": [[6.459, 8.876, 8.697], [3.908, 1.499, 6.086], [6.588, 13.51, 8.469], [1.789, 8.241, 14.001], [6.655, 0.909, 1.31], [13.873, 11.331, 1.463], [9.499, 6.125, 6.159], [7.803, 5.341, 10.64], [9.2, 4.28, 0.21], [13.119, 5.525, 13.269], [1.209, 2.811, 9.081], [5.918, 9.316, 2.185], [5.221, 2.825, 11.519], [0.136, 8.479, 10.161], [5.366, 7.112, 13.161], [2.398, 12.766, 8.942], [10.518, 8.203, 9.376], [6.858, 3.291, 4.112], [10.236, 10.108, 3.063], [2.063, 3.652, 13.648], [1.018, 12.314, 4.988], [1.066, 0.174, 12.631], [2.916, 7.292, 7.946], [12.87, 8.871, 6.241], [2.113, 8.891, 3.876], [8.839, 11.261, 11.047], [4.914, 10.829, 6.236], [13.443, 5.342, 6.687], [5.682, 12.981, 11.777]]}}, "notes_on_the_results": {"why_null": "Values of youngs_modulus_gpa, bulk_modulus_gpa and shear_modulus_gpa that aren't known to be sound are left out."}, "run_times": ["melt and quench on a learned NEP in LAMMPS, and an anneal on PET-MAD-S 1.6, 6 runs (97 to 103 atoms): 683 to 1,017 s each on 4 vCPUs (AMD EPYC, Intel Xeon).", "r²SCAN+rVV10 relaxation in our DFT code, 6 runs (97 to 103 atoms): 56 to 203 s each on 8 vCPUs (AMD EPYC).", "r²SCAN optical spectrum and HSE06 levels in our DFT code, 6 runs (97 to 103 atoms): 110 to 160 s each on 16 vCPUs (AMD EPYC, Intel Xeon)."]}